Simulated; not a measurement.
{"formula": "Sr6IrZn2", "space_group": "P2_1/c", "property": "electric field gradients and quadrupole couplings", "method": {"name": "r²SCAN", "program": "dft", "known_error": "These runs use the DFT code's usual PAW data, as the ground state did."}, "notes": ["The gradients are for atoms at rest. Vzz is the tensor's principal value of largest size. A coupling is the size of eQVzz/h, for the isotope's tabulated quadrupole moment Q (Stone, IAEA, INDC(NDS)-0833, 2021). A site's number counts its element's sites in the structure's order.", "Spin–orbit coupling is left out, which can move the gradients at and beside Ir. In our tests it moved some heavy elements' by next to nothing, and Bi's in Bi₂Se₃ by over half.", "The gradients are those of the magnetic state, whose order, uneven filling of the orbitals or slight distortion can give a site a gradient or an asymmetry that the structure's symmetry forbids. Where it makes a site's atoms differ, the largest is given. An NQR line leaves out the hyperfine field of that order, which would split it."], "caution": "Some of these results are doubtful; see the notes after them.", "values": {"sites": {"Sr1": {"Vzz_1e21_V_per_m2": -3.16, "asymmetry": 0.8, "isotope": "87Sr", "quadrupole_coupling_size_MHz": 23.3, "highest_NQR_line_MHz": 3.67}, "Sr2": {"Vzz_1e21_V_per_m2": -4.34, "asymmetry": 0.69, "isotope": "87Sr", "quadrupole_coupling_size_MHz": 32.0, "highest_NQR_line_MHz": 5.13}, "Sr3": {"Vzz_1e21_V_per_m2": -1.97, "asymmetry": 0.58, "isotope": "87Sr", "quadrupole_coupling_size_MHz": 14.5, "highest_NQR_line_MHz": 2.35}, "Ir": {"Vzz_1e21_V_per_m2": 3.47, "asymmetry": 0.51, "Vzz_axis": "at 38° to its shortest bond (to Sr)", "isotope": "191Ir", "quadrupole_coupling_size_MHz": 68.5, "highest_NQR_line_MHz": 35.7}, "Zn": {"Vzz_1e21_V_per_m2": -2.27, "asymmetry": 0.8, "isotope": "67Zn", "quadrupole_coupling_size_MHz": 6.68, "highest_NQR_line_MHz": 1.83}}}, "structure": {"cell": {"a": 7.42, "b": 8.487, "c": 13.434, "beta": 123.74}, "sites": [["Sr", "4e", 0.1106, 0.034, 0.2431], ["Sr", "4e", 0.2178, 0.6936, 0.0614], ["Sr", "4e", 0.389, 0.1665, 0.0629], ["Ir", "2a", 0, 0, 0], ["Zn", "4e", 0.2954, 0.1137, 0.7431]], "relaxed_in": "r²SCAN", "starting_structure": "a guess, made by putting other elements into a known structure and scaling its cell"}, "ground_state": {"method": "r²SCAN", "program": "dft", "energy_above_hull_meV_per_atom": null, "magnetic_order": "ferromagnetic"}, "notes_on_the_results": {"notes": ["The gradient at Ir is less sure than the known error says.", "At Sr1, Sr2, Sr3 and Zn, a coarser mesh of k-points may change the gradient by up to a quarter, or by 0.04 × 10²¹ V/m² where it is small.", "Where the asymmetry is near 1, Vzz's sign and axis say little.", "The remaining notes are on the crystal's structure and ground state.", "DFT often gives a metal weak moments that the real one lacks, so this one's may not be real.", "We don't give the energy above the hull, which is in doubt."]}, "run_times": {"this_property": ["r²SCAN single point with electric field gradients (18 atoms, 280 k-points, spin-polarised): 5.3 min on 16 vCPUs (Intel Xeon).", "r²SCAN single point with electric field gradients on a coarser k-mesh as a check (18 atoms, 140 k-points, spin-polarised): 5.8 min on 16 vCPUs (Intel Xeon).", "Together these used 2.9 vCPU-hours."]}}